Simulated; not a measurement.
{"formula": "C6H8Cl2CuN4", "space_group": "P-1", "property": "band gap", "method": {"name": "HSE06, without phonons or spin–orbit coupling", "program": "dft", "known_error": "In our tests on 44 magnetic insulators of 3d metals, HSE06 missed the measured gap, mostly an edge of absorption, by 0.7 eV on average, and was usually too wide."}, "notes": ["The least direct gap is taken within one spin.", "Excitations within a partly filled d shell can absorb light far below this gap.", "Coordinates of k are in the reciprocal axes of the conventional cell.", "The remaining notes are on the crystal's structure and ground state.", "r²SCAN binds monovalent Cu in halides too weakly against divalent Cu and the metal, by 0.3 to 0.5 eV for each Cu atom in our tests against measurement. So it makes the real CuCl, CuBr and CuI unstable, and halides with less Cu too stable.", "r²SCAN+rVV10 can choose the wrong magnetic order, or give one to a crystal that really has none."], "caution": "The crystal's structure or ground state is in some doubt; see the notes after the results.", "values": {"band_gap_eV": 3.35, "gap_type": "between opposite spins", "valence_top_at": "zone-boundary point k = (0, 0.5, 0)", "conduction_bottom_at": "zone-boundary point k = (0.5, 0.5, 0)", "least_direct_gap_eV": 3.47, "least_direct_gap_at": "zone-boundary point k = (0, 0.5, 0)", "sizes_of_the_largest_moments_within_atomic_spheres_μB": {"Cu": 0.7}}, "structure": {"cell": {"a": 3.705, "b": 8.806, "c": 13.63, "alpha": 86.62, "beta": 87.07, "gamma": 78.5}, "sites": [["Cu", "2i", -0.0003, 0.4986, 0.2502], ["C", "2i", 0.0313, 0.1672, 0.2009], ["C", "2i", 0.1098, 0.169, 0.5478], ["C", "2i", 0.1202, 0.0723, 0.1211], ["C", "2i", 0.2374, 0.1666, 0.0463], ["C", "2i", 0.2933, 0.1717, 0.6991], ["C", "2i", 0.31, 0.0766, 0.6197], ["N", "2i", 0.0103, 0.6911, 0.4156], ["N", "2i", 0.0905, 0.3096, 0.1765], ["N", "2i", 0.0964, 0.3123, 0.6767], ["N", "2i", 0.2151, 0.3064, 0.0822], ["H", "2i", 0.0393, 0.148, 0.4748], ["H", "2i", 0.0751, 0.8581, 0.7264], ["H", "2i", 0.1021, 0.9519, 0.1186], ["H", "2i", 0.1862, 0.5982, 0.4453], ["H", "2i", 0.294, 0.4024, 0.0502], ["H", "2i", 0.3335, 0.1465, 0.9715], ["H", "2i", 0.4163, 0.1481, 0.7697], ["H", "2i", 0.4476, 0.957, 0.6155], ["Cl", "2i", 0.3597, 0.6167, 0.1333], ["Cl", "2i", 0.3851, 0.6088, 0.6329]], "relaxed_in": "r²SCAN+rVV10", "starting_structure": "a measured one from the Crystallography Open Database"}, "ground_state": {"method": "r²SCAN+rVV10", "program": "dft", "energy_above_hull_meV_per_atom": 262, "band_gap_eV": 1.4, "magnetic_order": "ferromagnetic", "kind_of_order_is_decided_in_this_method": false}, "notes_on_the_results": {"notes": ["The valence top is in the majority spin, and the conduction bottom in the other.", "The remaining notes are on the crystal's structure and ground state.", "The magnetic order is undecided, since the lowest states are too close to rank with confidence.", "The gap depends on the order: in r²SCAN+rVV10 and on the same k-points, another state, with opposed spins and no net moment, has a gap that is 0.17 eV wider."]}, "run_times": {"this_property": ["HSE06 single point with band energies (42 atoms, 20 k-points, bands at 4 k-points, spin-polarised): 77 s on 16 vCPUs (AMD EPYC)."]}}